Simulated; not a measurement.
{"formula": "Li2ScPaTe4", "space_group": "P2/m", "property": "Bader charges", "method": {"name": "r²SCAN+rVV10, with Bader's analysis of the density", "program": "our DFT code", "known_error": "In our tests on over 100 crystals, our DFT code's and VASP's mean charges of an element differed by 0.01 e in the median, and by about 0.3 e at most, in perchlorates, where our DFT code's match a calculation with all the electrons."}, "notes": ["A Bader charge is not an oxidation state: in a salt it's usually smaller, and in an alloy it also counts how the atoms share the space.", "Our own script averages the atoms' charges, and gives any maximum of the density on a bond between two like atoms of a non-metal or metalloid to those atoms.", "Electrons between the atoms, as in an electride, count as an atom's unless the density has a maximum there.", "The values leave out spin–orbit coupling.", "The remaining notes are on the crystal's structure and ground state.", "Few compounds of Pa have been made, so a missing competing phase is likelier than usual.", "A partly filled 5f shell has several states in r²SCAN, and a calculation can end in one that is up to 0.1 eV per atom above the lowest, with another gap and another ranking of the magnetic orders. In our tests, r²SCAN's volumes for metals with moments on uranium, plutonium or americium ran from 6% too small to 15% too large.", "The ground state's moments on protactinium are the spins alone, without the orbital moments that spin–orbit coupling brings. The real moments on protactinium, and their order, may be quite different, and in many such metals they vanish.", "DFT can miss strong correlation in the 5f bands of protactinium, so the real states at the Fermi level may be quite different.", "r²SCAN+rVV10 can give a metal moments that are too large, or that the real one lacks, and can choose the wrong order."], "structure": {"cell": {"a": 7.354, "b": 4.17, "c": 7.486, "beta": 108.36}, "sites": [["Li", "1a", 0, 0, 0], ["Li", "1e", 0.5, 0.5, 0], ["Sc", "1f", 0, 0.5, 0.5], ["Pa", "1g", 0.5, 0, 0.5], ["Te", "2m", 0.2371, 0, 0.7489], ["Te", "2n", 0.2336, 0.5, 0.2395]], "relaxed_in": "r²SCAN+rVV10", "starting_structure": "a calculated one from the Alexandria database"}, "values": {"mean_charges_e": {"Li": 0.9, "Sc": 1.64, "Pa": 1.74, "Te": -1.3}, "mean_basin_volumes_Å3": {"Li": 4.2, "Sc": 12.4, "Pa": 23.6, "Te": 43.4}}, "ground_state": {"method": "r²SCAN+rVV10", "program": "our DFT code", "energy_above_hull_meV_per_atom": 37, "magnetic_order": "antiferromagnetic"}, "notes_on_the_results": {"notes": ["The remaining notes are on the crystal's structure and ground state.", "Spin–orbit coupling takes the ground state's density of states at the Fermi level from 0.33 to 0.42 per eV per atom."]}, "run_times": {"this_property": ["Our DFT code, r²SCAN+rVV10 single point with Bader charges (16 atoms, 224 k-points, spin-polarised): 86 s on 16 vCPUs (Intel Xeon)."]}}